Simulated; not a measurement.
{"step": "AlH(N(CH3)2)* → Al(N(CH3)2)* + H*", "face": "RuAl(110)", "about": "Part of a network of reactions for the thermal atomic layer deposition of RuAl on itself. The slab was cut from the crystal at rev-vdW-DF2's lattice (a = 2.993 Å), and is 6.3 Å thick, with its lowest 50% of atoms held and Al and Ru outermost. In rev-vdW-DF2 its surface energy is 42% above that of the lowest face that was tried, (100), at chemical potentials midway between those of the film's equilibria with its two neighbouring solids. In rev-vdW-DF2's tests of this slab with Cl, CO and an adatom, a finer k-mesh than the energies' moved an energy of adsorption by up to 0.007 eV (0.4%), a wider cell (where the site was the same) by 0.01 eV (0.6%), and more held layers by 0.05 eV (2.7%), where the percentages are of those energies' mean size. The clean slab has no moment in rev-vdW-DF2, but r²SCAN+rVV10 has a magnetic state that is 1 meV an atom lower, which isn't used.", "method": "Plane-wave PAW DFT in our DFT code. rev-vdW-DF2 made the structures and vibrations, from starts that learned potentials proposed, and r²SCAN+rVV10, optB88-vdW and RPBE are single points on those structures. optB88-vdW is close kin to rev-vdW-DF2, so their agreement shows little, and RPBE has no dispersion, so it binds large fragments too weakly. A star marks what is adsorbed. Each fragment is alone in its cell on a clean face, where a film that grows is crowded and rough. Energies are electronic, with no zero-point energy unless they say so. The slab is Al32Ru32, with its lowest 32 atoms held, in a cell of 1.01 nm² by 25 Å, with a dipole correction. Its k-mesh is 2×2 shifted for structures and 3×3 for energies, which are extrapolated from a Gaussian smearing of 0.2 eV. Each energy had a search for lower electronic states. rev-vdW-DF2's also tested for a magnet, and the other methods have spin only where it found one. Wavenumbers are with the slab held still, so by the reduced mass the stretch of a bond to one of its atoms is too low, by up to about half where that atom is much the lighter. Reactants and products are each at their lowest found, and apart, from runs that aren't among those timed here. Atoms count as bonded within 1.22 times the sum of their covalent radii plus 0.1 Å, and hollows of different stacking aren't told apart.", "search": "The learned potential PET-MAD began 18 scans and 40 guesses with the bonds half made, and refined the lowest, which it also tried at 24 other places. Another learned potential climbed from 32 copies of the lowest tops. DFT tried 2 of the lowest paths, and a lower one may exist. Moves between sites and conformers are taken to be faster than the step. One calculator jumped between all these structures, which is the likely cause of any warning on its trajectory's energy.", "known_errors": ["Against 15 barriers of small molecules on Ru, Rh, Ir and NiAl, derived from measurements (three are those of functionals that match molecular beams, one of them RPBE), the mean absolute error was 0.41 eV (46% of the mean size) in rev-vdW-DF2, 0.50 (55%) in r²SCAN+rVV10, 0.35 (39%) in optB88-vdW and 0.16 (18%) in RPBE. On average rev-vdW-DF2 put the 7 from the gas 0.56 eV (77%) too low, the 5 splittings on the surface 0.29 eV (31%) too low and the 3 recombinations 0.28 eV (22%) too high. In rev-vdW-DF2, 29 differences between them of over 0.2 eV (0.87 on average) were 58% off, and 86% had the right sign. So rev-vdW-DF2 missed our pass mark (0.2 eV and 25%, with differences under 50% off and 85% right in sign). RPBE met it. Trends between faces are barely tested. No measured case had a halogen, a precursor or a large ligand, or was on Mo or a silicide.", "In all 26 whole reactions that were checked against tabulated enthalpies (of metal halides, carbonyls and RuO₄), all four methods put the way from the gaseous precursor to the film too far uphill, by a mean 1.6 to 1.9 eV a molecule (47% to 57% of the mean size). Their spread doesn't show this error, and how it's shared among the steps is unknown.", "A random 162 steps were searched again on PET-MAD alone, about three times as hard and from another seed. In rev-vdW-DF2 its top was over 0.1 eV lower (about 14% of a typical barrier) in 24, and that much higher in 11. Only 10 of the lower ones were converged saddles that lead to the products, and those were at most 0.5 eV lower.", "As a test of the program alone, VASP made r²SCAN+rVV10 single points on the same structures for 1099 steps of smaller fragments without spin. Its barriers differed from our DFT code's by a mean 0.004 eV (0.6% of their mean size), and by at most 0.03."], "outcome": "The top is a saddle that was converged on DFT's forces, with a negative curvature along its mode. DFT relaxations from its two sides gave the structures before and after it. Those could stop at 0.05 eV/Å, so either may be a shelf and no true minimum.", "top_above_the_reactants_eV": {"rev-vdW-DF2": 0.06, "r²SCAN+rVV10": 0.07, "optB88-vdW": 0.07, "RPBE": 0.06, "range": "0.01 eV, of values near zero (0.01 eV without RPBE)"}, "reaction_energy_eV": {"rev-vdW-DF2": 0.11, "r²SCAN+rVV10": 0.1, "optB88-vdW": 0.13, "RPBE": 0.12, "range": "0.03 eV, 26% of their mean size (0.03 eV without RPBE)", "signs": "agree"}, "rates": {"about": "By transition-state theory, at kT/h over the highest in free energy of the top and the two sides, with no tunnelling, diffusion or count of equivalent paths. Where two fragments meet, a constant is per site, and is to be multiplied by both coverages. The adsorbate's atoms vibrate harmonically on a rigid slab, with imaginary modes and those under 50 cm⁻¹ raised to that, which understates the entropy of what is loosely bound.", "°C": [200, 300, 400], "forward": {"rev-vdW-DF2_zero_point_change_to_the_top_eV": -0.05, "rev-vdW-DF2_prefactor_over_the_top_at_300_°C_per_s": "1.3e+13", "log10_rate_constant_per_s": {"rev-vdW-DF2": [11.9, 12.2, 12.4], "r²SCAN+rVV10": [12.0, 12.3, 12.5], "optB88-vdW": [11.7, 12.0, 12.2], "RPBE": [11.8, 12.1, 12.3], "range": [0.3, 0.3, 0.3], "range_without_RPBE": [0.3, 0.3, 0.3]}}, "backward": "In every method its free energy only falls, so it's at the theory's ceiling of kT/h, about 1e13 per s."}, "in_rev-vdW-DF2": {"apart": {"AlH(N(CH3)2)*": "Al to 2 Al and 2 Ru; H to 1 Ru", "Al(N(CH3)2)*": "Al to 2 Al and 2 Ru", "H*": "H to 2 Ru"}, "along_the_path": {"before": {"eV_against_the_top_on_the_structures_mesh": -0.05, "parting_Al1–H11_Å": 1.96, "bonded": "Al to 2 Al and 2 Ru; H to 1 Ru"}, "top": {"eV_against_the_top_on_the_structures_mesh": 0.0, "parting_Al1–H11_Å": 2.5, "bonded": "Al to 2 Al and 2 Ru; H to 1 Ru"}, "after": {"eV_against_the_top_on_the_structures_mesh": -0.08, "parting_Al1–H11_Å": 3.08, "bonded": "Al to 2 Al and 2 Ru; H to 2 Ru"}}, "at_the_top": {"bonds_to_the_slab_Å": {"Al1–Ru(s)": [2.42, 2.5], "Al1–Al(s)": [2.86, 2.86], "H11–Ru(s)": [1.66]}, "own_bonds_Å": {"Al1–N6": 1.78, "C2–N6": 1.45, "N6–C7": 1.45}, "bader_charge_e": 0.85, "bader_charges_e": {"Al1": 1.82, "C2": 0.35, "N6": -1.43, "C7": 0.36}, "work_function_eV": {"clean": 4.91, "with_it": 4.56}, "d_band_centre_of_the_bonded_atoms_when_clean_eV": -0.83, "largest_move_of_a_slab_atom_Å": 0.16, "wavenumbers_cm-1": "388i 4 31 54 133 150 177 192 210 237 264 280 380 653 974 1055 1074 1120 1158 1260 1396 1420 1420 1428 1448 1468 1748 2865 2870 2895 2905 2975 2985", "structure_Å": "Al1 0.00 0.00 1.93; C2 -0.80 -1.12 4.41; H3 -1.28 -1.81 3.70; H4 -1.60 -0.69 5.05; H5 -0.14 -1.72 5.07; N6 -0.07 -0.08 3.71; C7 0.58 0.86 4.59; H8 1.31 0.35 5.26; H9 1.13 1.63 4.02; H10 -0.15 1.38 5.24; H11 1.33 2.07 1.47; Al(s) -1.73 1.17 -0.02; Al(s) 1.68 -1.24 -0.02; Ru(s) -0.92 -1.31 0.01; Ru(s) 0.90 1.28 0.08"}}, "notes": ["In rev-vdW-DF2, r²SCAN+rVV10, optB88-vdW, RPBE the top lies below the reactants or the products, so the barrier is only the rise to the higher of those."], "run_times": ["a search for a fragment's poses with the learned potential PET-MAD (75 atoms): 487 s on 16 vCPUs (AMD EPYC).", "a search for a step's saddles with the learned potential PET-MAD (75 atoms): 305 s on 16 vCPUs (Intel Xeon).", "rev-vdW-DF2 search for a saddle and its ends in our DFT code, with the learned potential PET-MAD choosing the steps (75 atoms): 557 s on 16 vCPUs (Intel Xeon).", "rev-vdW-DF2 relaxation of a slab in our DFT code (64 atoms): 22 s on 16 vCPUs (AMD EPYC).", "rev-vdW-DF2 single point on a slab in our DFT code, with a search for lower electronic states, 3 runs (64 to 75 atoms): 15 to 615 s each on 16 vCPUs (AMD EPYC, Intel Xeon).", "r²SCAN+rVV10 single point on a slab in our DFT code, with a search for lower electronic states, 2 runs (64 to 75 atoms): 169 to 202 s each on 16 vCPUs (Intel Xeon).", "optB88-vdW single point on a slab in our DFT code, with a search for lower electronic states, 2 runs (64 to 75 atoms): 29 to 33 s each on 16 vCPUs (AMD EPYC).", "RPBE single point on a slab in our DFT code, with a search for lower electronic states, 2 runs (64 to 75 atoms): 24 to 32 s each on 16 vCPUs (AMD EPYC).", "searches for saddles and their ends with a learned potential, and not DFT (75 atoms): 24 s on one shared H100.", "rev-vdW-DF2 force constants of an adsorbate by finite differences in our DFT code, 2 runs (75 atoms): 571 to 604 s each on 16 vCPUs (Intel Xeon)."]}